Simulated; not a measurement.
{"material": "amorphous SiO₂/largely crystalline HfO₂ with an oxide layer of 50% Ca and 50% Ce, at 10.9×10¹⁴ cations/cm²", "family": "thinner and thicker dipole layers between amorphous silica and largely crystalline hafnia", "design": {"dopant": "Ca", "codopant": "Ce", "share": 50, "cations": 12}, "added_cations_1e14_per_cm2": {"Ca": 5.44, "Ce": 5.44}, "method": "Learned potentials made this structure. NEP89 quenched the two films, and PET-MAD relaxed them, and then, with every mass set to 25 u, melted the middle of the stack at 5000 K, held it at 3200 K for 4.5 ps, cooled it to 1400 K in 9 ps and then to 100 K, and relaxed it. r²SCAN at 500 eV (PAW, Γ point, dipole correction) then relaxed it for up to 12 steps, towards 0.12 eV/Å. Atoms tagged 0 stayed where the potentials put them, and those tagged 2 moved as one body. The undoped stacks' and crystalline oxides' values were calculated beforehand in the DFT code, with the same PAW files. A threshold shift is the vacuum step of a blank, which is the same stack with a layer of HfO₂, less this stack's. The blank's layer has as many cations as this one. What HSE06 adds to the blank is taken from a blank with eight. No cell was tested for whether bonds still join the silica to the hafnia.", "check_against_measurements": "At this dose the method failed its check. With La, Al and Y, mean shifts from the blank were 0.37 V off, where predicting no shift gives 0.29, though the three came out in the measured order. From the stack with no layer, which wasn't the check's zero, they were 0.20 V off. The measured values were interpolated or scaled from other doses, and the other elements and quantities are unchecked at this one. No measured shift was compared for Ca. No measured shift was compared for Ce.", "limits": "There is no silicon channel, gate metal or fixed charge, and the layer was put at the interface by hand. The potentials have no explicit long-range electrostatics. PET-MAD's energies favour large dipoles more than r²SCAN's do, so it probably exaggerates differences between layers. The slab's free faces can set its gap. The melt's height is fixed by an assumed volume for each oxide, which the added thickness mostly repeats.", "note": "This is one small glass. Its step scatters from glass to glass by 0.6 to 1.2 V, depending on the layer, so only the mean of many is a prediction. A state's shares are as the DFT code divides it among the atoms, and another division would give other shares.", "zero_of_the_shifts": "The blank only adds HfO₂ to HfO₂, which should shift nothing, yet its vacuum step lies 0.41 ± 0.05 V from that of the stack with no layer, for an unknown cause. So the zero of these shifts is unsure by about that much, and those from the blank were mostly more negative than the measured ones.", "threshold_shift_of_all_cells_V": {"mean": -0.842, "standard_error": 0.06, "cells": 122, "mean_from_the_stack_with_no_layer": -0.416}, "r2SCAN": {"vacuum_step_hafnia_less_silica_eV": -1.712, "slab_gap_eV": 1.072, "highest_filled_state_shares": {"O": 0.94, "Si": 0.03, "Hf": 0.0, "Ce": 0.0, "Ca": 0.03}, "lowest_empty_state_shares": {"O": 0.05, "Si": 0.0, "Hf": 0.0, "Ce": 0.95, "Ca": 0.0}, "threshold_shift_V": 0.655, "largest_force_left_eV_per_angstrom": 0.098, "dopants": {"Ca": {"effective_coordination_number": 4.31, "oxygen_bond_angstrom": 2.299, "share_of_its_oxygens_on_Si": 0.8, "share_of_its_oxygens_on_Hf": 0.35}, "Ce": {"effective_coordination_number": 5.54, "oxygen_bond_angstrom": 2.272, "share_of_its_oxygens_on_Si": 0.2, "share_of_its_oxygens_on_Hf": 0.83}}, "Si_O_Si_bridges": 40, "oxygens_on_one_Si": 17, "O_O_bonds": 0}, "structure_from_the_learned_potentials": {"cell_angstrom": [10.5, 10.5, 30.0], "elements": "O Si O O Si O O O Si O O O Si Si O O Si O O Si Si Si O O O O O O O Si Si O O Si O Si Si O Si O O O O O O O Si O O Si O Si O Si O Si O O O Si O O O Si O O Si Si O O O O O O Hf O O Hf O Hf O Hf O O Hf O O O O O O Hf O O Hf Hf O O Hf O Hf O O O O O O Hf Hf Hf O Hf O Hf Hf O Hf O O O O Hf O O O Hf Hf O O Hf O O O Hf O O Hf O O O Hf O O O O O O Ce O O O O O Ca Ca O Ce Ce O Ce O O Ca Ce O Ca O Ce Ca O O O O Ca", "tags": "111010011110011110000000011011011100110100001000111110100110100100001011222122221211212122112121111122112111112221121122112212211222121112221221111111111111111111111111111111", "positions_angstrom": [[4.73, 10.382, 15.055], [0.709, 6.747, 11.244], [6.067, 6.277, 8.903], [5.727, 4.44, 7.167], [5.051, 8.669, 11.012], [9.86, 3.636, 5.767], [4.069, 10.345, 7.505], [0.708, 8.061, 10.298], [0.9, 1.007, 11.602], [6.883, 3.828, 9.499], [6.264, 8.027, 17.412], [3.89, 1.062, 5.163], [5.192, 7.603, 5.951], [6.83, 0.129, 9.31], [0.842, 5.695, 15.148], [3.612, 5.449, 9.332], [3.235, 4.909, 10.86], [2.062, 2.992, 5.516], [9.553, 6.292, 5.925], [6.739, 4.906, 8.324], [4.602, 10.347, 5.96], [10.162, 10.208, 6.393], [0.714, 2.523, 7.703], [4.682, 3.587, 5.079], [3.867, 2.398, 7.422], [8.69, 0.331, 19.269], [5.359, 2.344, 10.925], [0.279, 1.008, 5.595], [9.642, 2.913, 9.365], [9.576, 7.807, 9.848], [3.622, 2.554, 5.802], [3.044, 3.34, 11.085], [3.979, 8.841, 12.242], [10.312, 6.364, 14.095], [6.201, 0.14, 6.128], [4.479, 6.776, 8.795], [4.933, 1.438, 14.526], [0.264, 2.314, 12.287], [4.22, 1.172, 8.447], [3.523, 1.134, 9.853], [7.399, 4.626, 5.191], [4.439, 8.884, 5.253], [8.222, 4.952, 7.638], [5.248, 6.187, 5.156], [5.855, 1.175, 8.539], [1.017, 6.368, 7.632], [5.783, 4.693, 5.574], [9.318, 7.638, 8.26], [1.9, 0.723, 14.873], [2.573, 1.444, 16.145], [2.507, 0.912, 11.942], [3.841, 1.872, 11.388], [0.629, 0.936, 10.016], [8.778, 4.847, 6.091], [5.879, 9.869, 10.387], [7.301, 9.563, 6.63], [8.658, 9.953, 5.852], [0.478, 10.251, 12.62], [6.06, 7.692, 11.815], [10.303, 7.266, 7.016], [7.698, 1.219, 10.15], [10.142, 0.188, 7.947], [4.367, 7.405, 7.321], [6.895, 2.626, 10.617], [7.586, 9.566, 8.233], [0.325, 8.695, 6.362], [10.347, 1.604, 8.714], [0.586, 2.57, 6.087], [7.625, 3.216, 11.916], [6.732, 8.081, 6.228], [8.567, 8.538, 10.78], [4.196, 7.94, 9.851], [8.719, 9.46, 22.907], [5.219, 6.737, 23.106], [1.72, 8.211, 24.492], [6.971, 5.492, 21.226], [3.461, 1.815, 24.916], [10.466, 0.375, 23.386], [5.212, 4.208, 22.909], [10.466, 5.624, 23.393], [9.376, 7.525, 14.778], [5.221, 8.21, 24.496], [3.473, 5.078, 21.176], [10.27, 3.026, 20.605], [6.967, 0.373, 23.393], [8.984, 2.536, 17.9], [6.965, 1.813, 24.921], [5.225, 10.226, 19.088], [10.469, 9.506, 24.859], [1.717, 6.736, 23.104], [0.599, 7.15, 17.49], [8.745, 4.318, 20.761], [1.716, 1.487, 23.1], [6.883, 0.177, 21.252], [8.713, 2.96, 24.497], [1.586, 9.457, 20.731], [8.984, 3.086, 15.229], [1.254, 8.694, 15.448], [4.829, 6.885, 13.23], [3.479, 8.004, 17.471], [1.714, 2.959, 24.493], [6.972, 9.506, 24.869], [9.208, 0.26, 15.938], [1.443, 2.432, 16.778], [3.469, 7.067, 24.916], [1.548, 5.32, 19.178], [7.137, 8.243, 20.696], [7.846, 1.818, 16.321], [2.268, 6.992, 16.129], [5.368, 4.222, 20.791], [10.466, 1.812, 24.917], [3.467, 5.624, 23.391], [8.718, 6.737, 23.105], [5.257, 9.301, 20.833], [1.603, 4.092, 20.736], [8.716, 1.49, 23.104], [0.074, 6.826, 19.495], [10.483, 5.493, 21.273], [3.471, 9.509, 24.867], [10.47, 7.064, 24.92], [2.051, 7.663, 19.972], [8.78, 9.439, 20.692], [5.224, 9.458, 22.911], [5.217, 1.486, 23.107], [5.115, 5.196, 19.001], [8.72, 8.21, 24.494], [6.966, 5.622, 23.394], [6.173, 2.906, 17.44], [10.354, 8.206, 20.975], [3.466, 0.373, 23.39], [6.957, 4.255, 24.87], [1.723, 9.458, 22.906], [3.43, 10.228, 21.246], [5.213, 2.961, 24.495], [8.997, 8.15, 18.776], [0.008, 0.243, 21.263], [3.395, 6.547, 18.955], [8.708, 4.21, 22.912], [6.971, 7.063, 24.921], [1.714, 4.208, 22.91], [4.96, 9.698, 17.108], [10.459, 4.255, 24.866], [3.462, 4.258, 24.867], [0.981, 10.066, 18.868], [3.189, 5.39, 17.134], [7.184, 3.05, 20.603], [4.096, 5.547, 12.029], [6.753, 1.398, 19.244], [1.658, 5.463, 10.936], [6.422, 2.046, 14.778], [9.778, 6.187, 10.564], [0.719, 7.104, 12.833], [4.44, 1.65, 13.013], [10.336, 1.472, 14.293], [8.059, 7.442, 12.708], [3.862, 2.353, 15.51], [2.322, 9.518, 13.597], [6.94, 6.953, 18.98], [6.646, 0.322, 17.102], [0.215, 1.508, 19.011], [2.092, 2.626, 19.525], [8.943, 5.483, 19.119], [7.367, 4.1, 13.913], [9.86, 8.83, 16.633], [4.788, 2.618, 19.746], [0.796, 4.622, 8.747], [3.369, 0.61, 17.278], [4.164, 3.377, 17.775], [10.39, 4.135, 16.727], [6.399, 6.148, 13.993], [9.313, 5.399, 13.274], [3.412, 7.453, 14.533], [4.8, 7.577, 19.975], [9.598, 3.92, 11.41]]}, "structure_after_r2SCAN": {"cell_angstrom": [10.5, 10.5, 30.0], "elements": "O Si O O Si O O O Si O O O Si Si O O Si O O Si Si Si O O O O O O O Si Si O O Si O Si Si O Si O O O O O O O Si O O Si O Si O Si O Si O O O Si O O O Si O O Si Si O O O O O O Hf O O Hf O Hf O Hf O O Hf O O O O O O Hf O O Hf Hf O O Hf O Hf O O O O O O Hf Hf Hf O Hf O Hf Hf O Hf O O O O Hf O O O Hf Hf O O Hf O O O Hf O O Hf O O O Hf O O O O O O Ce O O O O O Ca Ca O Ce Ce O Ce O O Ca Ce O Ca O Ce Ca O O O O Ca", "tags": "111010011110011110000000011011011100110100001000111110100110100100001011222122221211212122112121111122112111112221121122112212211222121112221221111111111111111111111111111111", "positions_angstrom": [[4.486, 10.579, 14.985], [0.658, 6.802, 11.212], [6.064, 6.277, 8.912], [5.727, 4.44, 7.167], [4.979, 8.687, 10.974], [9.86, 3.636, 5.767], [4.069, 10.345, 7.505], [0.669, 8.121, 10.276], [0.851, 1.093, 11.572], [6.897, 3.844, 9.514], [5.982, 8.236, 17.285], [3.89, 1.062, 5.163], [5.192, 7.603, 5.951], [6.826, 0.118, 9.313], [0.683, 5.852, 15.11], [3.605, 5.464, 9.34], [3.165, 4.948, 10.847], [2.062, 2.992, 5.516], [9.553, 6.292, 5.925], [6.739, 4.906, 8.324], [4.602, 10.347, 5.96], [10.162, 10.208, 6.393], [0.714, 2.523, 7.703], [4.682, 3.587, 5.079], [3.867, 2.398, 7.422], [8.401, 0.571, 19.149], [5.321, 2.382, 10.907], [0.279, 1.008, 5.595], [9.596, 2.893, 9.346], [9.544, 7.868, 9.832], [3.622, 2.554, 5.802], [2.965, 3.372, 10.983], [3.945, 8.926, 12.224], [10.179, 6.52, 14.031], [6.201, 0.14, 6.128], [4.479, 6.776, 8.795], [4.729, 1.644, 14.485], [0.228, 2.423, 12.216], [4.22, 1.172, 8.447], [3.51, 1.128, 9.847], [7.399, 4.626, 5.191], [4.439, 8.884, 5.253], [8.222, 4.952, 7.638], [5.248, 6.187, 5.156], [5.855, 1.179, 8.55], [1.017, 6.368, 7.632], [5.783, 4.693, 5.574], [9.318, 7.638, 8.26], [1.67, 0.931, 14.811], [2.341, 1.664, 16.062], [2.447, 0.959, 11.91], [3.78, 1.939, 11.335], [0.642, 0.953, 9.993], [8.778, 4.847, 6.091], [5.854, 9.856, 10.369], [7.301, 9.563, 6.63], [8.658, 9.953, 5.852], [0.387, 10.355, 12.58], [5.948, 7.639, 11.743], [10.303, 7.266, 7.016], [7.664, 1.204, 10.19], [10.142, 0.188, 7.947], [4.367, 7.405, 7.321], [6.867, 2.621, 10.613], [7.586, 9.566, 8.233], [0.325, 8.695, 6.362], [10.347, 1.604, 8.714], [0.586, 2.57, 6.087], [7.605, 3.194, 11.922], [6.732, 8.081, 6.228], [8.526, 8.63, 10.734], [4.126, 7.951, 9.824], [8.413, 9.729, 22.779], [4.914, 7.007, 22.978], [1.415, 8.481, 24.364], [6.673, 5.756, 21.09], [3.156, 2.085, 24.788], [10.161, 0.644, 23.258], [4.907, 4.477, 22.782], [10.161, 5.893, 23.265], [9.274, 7.716, 14.691], [4.916, 8.48, 24.369], [3.169, 5.336, 20.998], [9.956, 3.271, 20.479], [6.662, 0.643, 23.265], [8.722, 2.806, 17.822], [6.66, 2.082, 24.793], [4.94, 10.443, 18.982], [10.164, 9.776, 24.731], [1.412, 7.006, 22.976], [0.385, 7.364, 17.403], [8.441, 4.556, 20.647], [1.41, 1.757, 22.972], [6.585, 0.424, 21.131], [8.408, 3.229, 24.369], [1.298, 9.682, 20.607], [8.796, 3.238, 15.146], [1.133, 8.884, 15.377], [4.699, 6.961, 13.212], [3.234, 8.184, 17.433], [1.408, 3.228, 24.366], [6.667, 9.776, 24.742], [9.037, 0.48, 15.926], [1.259, 2.681, 16.72], [3.163, 7.336, 24.788], [1.221, 5.507, 19.053], [6.859, 8.498, 20.557], [7.641, 2.015, 16.264], [2.099, 7.178, 16.053], [5.092, 4.462, 20.676], [10.16, 2.082, 24.789], [3.162, 5.893, 23.263], [8.413, 7.007, 22.977], [4.969, 9.525, 20.722], [1.291, 4.314, 20.628], [8.411, 1.76, 22.976], [-0.215, 7.052, 19.41], [10.173, 5.745, 21.154], [3.166, 9.779, 24.74], [10.165, 7.334, 24.792], [1.753, 7.867, 19.9], [8.495, 9.687, 20.578], [4.919, 9.727, 22.783], [4.912, 1.756, 22.979], [4.862, 5.414, 18.885], [8.415, 8.48, 24.366], [6.661, 5.892, 23.266], [5.927, 3.094, 17.352], [10.061, 8.448, 20.88], [3.161, 0.643, 23.262], [6.651, 4.525, 24.743], [1.418, 9.728, 22.779], [3.136, 10.456, 21.111], [4.908, 3.231, 24.368], [8.749, 8.376, 18.65], [-0.264, 0.497, 21.12], [3.113, 6.742, 18.934], [8.402, 4.479, 22.785], [6.666, 7.333, 24.794], [1.408, 4.478, 22.782], [4.72, 9.898, 17.03], [10.154, 4.525, 24.739], [3.157, 4.528, 24.74], [0.644, 10.228, 18.716], [2.93, 5.568, 17.088], [6.879, 3.303, 20.515], [3.957, 5.557, 12.083], [6.45, 1.63, 19.151], [1.589, 5.507, 10.896], [6.219, 2.236, 14.73], [9.714, 6.264, 10.557], [0.66, 7.177, 12.794], [4.292, 1.841, 12.971], [10.109, 1.615, 14.18], [7.951, 7.572, 12.625], [3.642, 2.568, 15.427], [2.24, 9.68, 13.57], [6.676, 7.17, 18.868], [6.391, 0.529, 17.004], [-0.083, 1.734, 18.906], [1.8, 2.808, 19.491], [8.632, 5.731, 19.007], [7.219, 4.226, 13.818], [9.746, 9.055, 16.608], [4.499, 2.862, 19.628], [0.768, 4.618, 8.713], [3.136, 0.837, 17.197], [3.903, 3.607, 17.664], [10.187, 4.357, 16.642], [6.245, 6.258, 14.028], [9.172, 5.546, 13.23], [3.287, 7.61, 14.503], [4.532, 7.783, 19.894], [9.512, 4.004, 11.343]]}, "run_times": ["melt and quench of 2 cells with the learned potential PET-MAD, 64 runs (174 atoms): 2,897 to 6,172 s each on 4 vCPUs (AMD EPYC, Intel Xeon).", "r²SCAN relaxation, 128 runs (174 atoms): 492 to 6,508 s each on 16 vCPUs (AMD EPYC, Intel Xeon).", "HSE06 single point, 3 runs (174 atoms): 1,021 to 1,399 s each on 16 vCPUs (Intel Xeon)."]}